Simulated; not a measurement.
{"formula": "MgB4", "space_group": "Pnma", "property": "relaxed structure and ground state", "method": {"name": "PBE+D3", "program": "dft", "in_general": "The crystal is relaxed with density functional theory in a plane-wave PAW code, using PBE+D3, with spin. That is PBE, a GGA functional, with the D3(BJ) correction for dispersion forces. DFT starts from a learned potential's guess (PET-MAD or PET-OMat) where that lies near the starting structure, and from the starting structure too where the guess goes far. A few collinear magnetic orders are tried wherever a moment survives, and the relaxation keeps the starting symmetry unless such an order lowers it. All this is at 0 K, for perfectly ordered crystals, without zero-point energy, spin–orbit coupling or a Hubbard U."}, "values": {"volume_Å3_per_atom": 8.7, "density_g_per_cm3": 2.58, "formation_energy_eV_per_atom": -0.163, "band_gap_eV": 0.36, "least_direct_gap_eV": 0.8, "magnetic_order": "none"}, "structure": {"cell": {"a": 5.411, "b": 4.36, "c": 7.374}, "sites": [["Mg", "4c", 0.0483, 0.25, 0.1384], ["B", "4c", 0.0534, 0.25, 0.6469], ["B", "4c", 0.2205, 0.25, 0.8466], ["B", "8d", 0.134, 0.0579, 0.4372]], "relaxed_in": "PBE+D3", "starting_structure": "a measured one from the Crystallography Open Database", "before_relaxation": {"space_group": "Pnma", "cell": {"a": 5.464, "b": 4.428, "c": 7.472}, "sites": [["Mg", "4c", 0.051, 0.25, 0.136], ["B", "4c", 0.059, 0.25, 0.646], ["B", "4c", 0.225, 0.25, 0.843], ["B", "8d", 0.13, 0.058, 0.434]]}}, "measured": ["Measured at an unlisted temperature: a = 5.464 Å, b = 4.428 Å and c = 7.472 Å (Comptes Rendus Hebdomadaires des Seances de l'Academie des Sciences, Serie C, Sciences Chimiques 275, 41, 1972; COD 1511477). The relaxed volume is 3.8% smaller. In the measured cell, the relaxed fractional coordinates put every atom within 0.04 Å of its measured place."], "notes_on_the_results": {"notes": ["Relaxed MgB₄: space group Pnma, 20 atoms in the primitive cell, 8.70 Å³ per atom, 2.58 g/cm³", "Neighbours: Mg has 11 B at 2.35 to 2.75 Å [2 more B at 2.95 Å]. B1 has 6 B at 1.73 to 1.81 Å and 2 Mg at 2.75 Å. B2 has 4 B (2 at 1.69, 1 at 1.73 and 1 at 1.80 Å) and 3 Mg (1 at 2.35 and 2 at 2.62 Å). B3 has 5 B at 1.67 to 1.81 Å and 3 Mg (1 at 2.40, 1 at 2.46 and 1 at 2.64 Å). The shortest Mg–Mg distance is 3.03 Å.", "Formation energy: −0.163 eV per atom, from hcp Mg (space group P6_3/mmc) and α-rhombohedral B (space group R-3m).", "Magnetism: no moments survive from a start with parallel spins.", "Band gap (PBE+D3): 0.36 eV, indirect, from Γ to a point near k = (0.34, 0, 0.47). The least direct gap is 0.80 eV, at a point near k = (0, 0, 0.18). Here k is in the reciprocal axes of the conventional cell."]}, "run_times": {"this_calculation": ["PBE+D3 single point, 2 runs (20 atoms): 10 s (48 k-points, spin-polarised) and 15 s (224 k-points) on 4 vCPUs (AMD EPYC).", "PBE+D3 relaxation (20 atoms, 96 k-points, 8 steps): 16 s on 4 vCPUs (AMD EPYC).", "PBE+D3 single point with band energies (20 atoms, 120 k-points, bands at 151 k-points): 5 s on 16 vCPUs (AMD EPYC).", "PBE+D3 single point with band energies (20 atoms, 120 k-points, bands at 21 k-points): 5 s on 4 vCPUs (AMD EPYC).", "s-dftd3, D3 dispersion energies at several volumes (20 atoms): 1 s on 4 vCPUs (AMD EPYC).", "Together these used 4.5 vCPU-minutes."]}}